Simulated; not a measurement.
{"formula": "Cd3O2S", "space_group": "Cc", "property": "point defect", "of": {"defect": "N on O's site", "site": ["O", "4a", 0.4116, 0.2587, 0.6427]}, "method": {"name": "HSE06 supercell at one k-point, with the atoms held where r²SCAN left them after a search in PBEsol, and corrected for its size", "program": "VASP 6.6.1, with our DFT code for the band gap and the permittivities, and pydefect 0.10.1 for the correction"}, "notes": ["The remaining notes are on the crystal's structure and ground state.", "The gap of an oxide of Zn, Cd, In or tetravalent Sn in r²SCAN is often half the real one."], "caution": "Some of these results are doubtful; see the notes after them.", "structure": {"cell": {"a": 6.493, "b": 11.371, "c": 6.449, "beta": 108.76}, "sites": [["Cd", "4a", 0, 0.0804, 0], ["Cd", "4a", 0.0561, 0.2263, 0.5059], ["Cd", "4a", 0.0568, 0.3956, 0.0427], ["O", "4a", 0.4116, 0.2587, 0.6427], ["O", "4a", 0.4101, 0.4185, 0.1387], ["S", "4a", 0.4112, 0.0903, 0.1324]], "relaxed_in": "r²SCAN", "starting_structure": "a calculated one from the Alexandria database"}, "values": {"host_band_gap_eV": 1.14, "stable_charges": [1, 0], "further_charges_may_be_stable": true, "transition_levels": [{"charges": "+1/0", "above_valence_band_eV": 0.03, "below_conduction_band_eV": 1.11}]}, "ground_state": {"method": "r²SCAN", "program": "our DFT code", "energy_above_hull_meV_per_atom": 88, "magnetic_order": "none"}, "notes_on_the_results": {"notes": ["Charges from +1 to −1 were calculated, in a supercell of 48 atoms whose images lie 9.9 Å apart. There, at one mean-value k-point, away from Γ, VASP relaxed eleven defect structures with PBEsol, and then, with r²SCAN, the best at each charge that the defect held. A relaxation stops, often at its first step in the second functional, once it is predicted to gain under 4 meV more in the first or 8 meV in the second, and that gain is counted. One that runs out of steps may have up to 50 meV left. The size correction (after Kumagai and Oba) uses a static permittivity of 10.9 to 11.1 by axis, from our DFT code's perturbation theory with r²SCAN. That functional gives this crystal a direct gap of only 0.42 eV, so the permittivity is a rough one, from a coarse k-mesh that avoids the points of high symmetry. Of two sites it is on the one that is lowest at a charge of −1, by 0.00 eV in PBEsol. Its other charges were started only there, and on another site its levels may differ.", "VASP then ran HSE06 on three of the defect's structures and on the perfect cell, with the atoms held. Those are the states that were stable in r²SCAN or might become so, and the hybrid hasn't tested any other charge. The valence-band top is the perfect cell's highest level, moved by r²SCAN's step from its k-point to the true top, and the gap of 1.1 eV is HSE06's by our DFT code.", "As the Fermi level rises through the gap, the defect's charge goes from +1 to 0. (+1/0) lies 0.03 eV above the valence-band top and 1.11 eV below the conduction-band bottom. No negative state was found to be stable in the gap (though the crossing (0/−1) lies only 0.07 eV inside the conduction band).", "Counting from the valence-band top, the study from r²SCAN's energies, in the same gap, has no level in the gap.", "At a charge of 0, with one unpaired electron and 71% of the atoms' spin on one N, it has 4 Cd at 2.20 to 2.24 Å, where O had 4 Cd at 2.19 to 2.23 Å. At a charge of +1, with two unpaired electrons and 49% of the atoms' spin on one N, it has 4 Cd at 2.20 to 2.25 Å, where O had 4 Cd at 2.19 to 2.23 Å.", "By a count of its electrons this N is a single acceptor, with a closed shell at a charge of −1. That misses being stable by no more than this method can err, so it may well be stable. Each charge's spin was chosen at a k-point that splits degenerate levels, and in PBEsol unless another came close there, so a higher one may be the true one. Only the nearest neighbours are listed, so longer bonds may be left out.", "The level (+1/0) lies so near the valence-band top that the charge +1 may not be stable."], "on_the_method": {"known_error": "Only two deep acceptors' levels were checked, which were 0.06 and 0.13 eV deeper than measured."}}, "run_times": {"this_property": ["Our DFT code, r²SCAN single point (12 atoms, 36 k-points): 7 s on 4 vCPUs (AMD EPYC 9R45).", "Our DFT code, HSE06 single point (12 atoms, 80 k-points): 84 s on 16 vCPUs (Intel Xeon).", "Our DFT code, r²SCAN single point with band energies (12 atoms, 100 k-points, bands at 4 k-points): 21 s on 4 vCPUs (Intel Xeon 6975P-C).", "Our DFT code, r²SCAN DFPT permittivity and Born charges with their ground state (12 atoms, 36 k-points): 15 min on 4 vCPUs (Intel Xeon Platinum 8488C).", "Our DFT code, r²SCAN DFPT Γ-point phonons with their ground state (12 atoms, 36 k-points): 75 min on 4 vCPUs (Intel Xeon 6975P-C).", "pydefect, finite-size charge corrections, 13 runs: 2 to 4 s each on 4 vCPUs (Intel Xeon), summing to 33 s.", "Its runs, timed or not, include those on the perfect crystal, and the semilocal search for the defect's structures."]}}